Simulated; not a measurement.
{"formula": "ScNb2Ru5B2", "space_group": "Cmmm", "property": "orbital make-up of the electronic states", "method": {"name": "r²SCAN, with Löwdin's projections of the states", "program": "our DFT code", "known_error": "In our tests on 61 crystals, our DFT code and VASP agreed within 0.05 eV on a centre and 1 point on a share nine times in ten, but another choice of orbitals often changes a share by 10 to 60% of itself, and typically moves a centre by 0.1 eV, or by 0.3 for an early metal's d and 0.7 for a metal's p."}, "notes": ["Our DFT code projects the states on free atoms' orbitals, made orthogonal by Löwdin's method, and our own script averages over energy, so counts and shares are approximate.", "A shell's centre is the mean energy of the middle 80% of its filled states, over all its element's atoms, and its marks are the means around their 10% and 90% points. Its count includes its share of the bonds, so a formally empty shell has one too.", "Energies are from the Fermi level, and states are counted down to −12 eV, or −17 for Sc 3d, Nb 4d and B 2p. A shell may have gaps between its marks, so its centre is a mean and needn't be a level. Weight in a distant band can pull a mark far out, and the centre too.", "Densities of states are of both spins, and are converged to about 5%, except beside narrow peaks and in dips. Those at the Fermi level are averaged over about 0.1 eV, so beside a steep edge they take in its tail.", "The rest of the states lies in shells that aren't named, such as most elements' outer s, or in no orbital, as between the atoms. Most metals' empty p shells aren't projected on, so their neighbours' counts and shares take in part of that weight.", "The d shell of Sc is wide enough to take in part of the neighbours' states, so its weight in the filled states and at the Fermi level can be too high."], "structure": {"cell": {"a": 13.259, "b": 13.294, "c": 3.048}, "sites": [["Sc", "4g", 0.1741, 0, 0], ["Nb", "4e", 0.25, 0.25, 0], ["Nb", "4i", 0, 0.3241, 0], ["Ru", "2c", 0.5, 0, 0.5], ["Ru", "2d", 0, 0, 0.5], ["Ru", "8q", 0.1034, 0.1812, 0.5], ["Ru", "8q", 0.173, 0.3927, 0.5], ["B", "4g", 0.3766, 0, 0], ["B", "4i", 0, 0.1195, 0]], "relaxed_in": "r²SCAN", "starting_structure": "a calculated one from the Materials Project"}, "values": {"filled_shells": {"Sc 3d": {"electrons_per_atom": 1.7, "centre_eV": -2.05, "lower_mark_eV": -4.9, "upper_mark_eV": -0.4}, "Nb 4d": {"electrons_per_atom": 4.0, "centre_eV": -2.85, "lower_mark_eV": -5.0, "upper_mark_eV": -0.8}, "Ru 4d": {"electrons_per_atom": 7.2, "centre_eV": -2.73, "lower_mark_eV": -5.2, "upper_mark_eV": -0.8}, "B 2p": {"electrons_per_atom": 2.4, "centre_eV": -4.12, "lower_mark_eV": -5.9, "upper_mark_eV": -1.2}}, "states_at_the_fermi_level_per_eV_per_atom": 0.4, "mean_states_per_eV_per_atom_in_ranges_from_the_fermi_level": {"−1.5 to 0 eV": 0.91, "−0.3 to 0 eV": 0.59, "0 to 0.3 eV": 0.29, "0 to 1.5 eV": 0.39}, "shares_at_the_fermi_level_percent": {"Ru 4d": 49, "Nb 4d": 23, "B 2p": 7, "Sc 3d": 7, "the rest": 15}, "states_at_the_fermi_level_per_eV_per_atom_of_its_element": {"Sc 3d": 0.27, "Nb 4d": 0.45, "Ru 4d": 0.39, "B 2p": 0.14}}, "ground_state": {"method": "r²SCAN", "program": "our DFT code", "energy_above_hull_meV_per_atom": 0, "magnetic_order": "none"}, "notes_on_the_results": {"notes": ["Within 1.5 eV of the Fermi level the density of states, per eV and atom and averaged over about 0.1 eV, is highest (1.21) at −1.40 eV. Within 1.5 eV of the Fermi level it is lowest (0.085) at +0.70 eV."]}, "run_times": {"this_property": ["Our DFT code, r²SCAN single point with density of states (20 atoms, 192 k-points, 1,029-point k-mesh for the density of states): 62 s on 16 vCPUs (AMD EPYC)."]}}